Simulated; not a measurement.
{"formula": "YSi", "space_group": "Cmcm", "property": "relaxed structure and ground state", "method": {"name": "r²SCAN+rVV10", "program": "dft", "in_general": "The crystal is relaxed with density functional theory in a plane-wave PAW code, using r²SCAN+rVV10, with spin. That is r²SCAN, a meta-GGA functional, with the nonlocal rVV10 term for dispersion forces. DFT starts from a learned potential's guess (PET-MAD or PET-OMat) where that lies near the starting structure, and from the starting structure too where the guess goes far. A few collinear magnetic orders are tried wherever a moment survives, and the relaxation keeps the starting symmetry unless such an order lowers it. All this is at 0 K, for perfectly ordered crystals, without zero-point energy, spin–orbit coupling or a Hubbard U."}, "structure": {"cell": {"a": 4.276, "b": 10.535, "c": 3.832}, "sites": [["Y", "4c", 0, 0.1405, 0.25], ["Si", "4c", 0, 0.4243, 0.25]], "relaxed_in": "r²SCAN+rVV10", "starting_structure": "a calculated one from the Materials Project", "before_relaxation": {"space_group": "Cmcm", "cell": {"a": 4.287, "b": 10.568, "c": 3.834}, "sites": [["Y", "4c", 0, 0.1406, 0.25], ["Si", "4c", 0, 0.4245, 0.25]]}}, "values": {"volume_Å3_per_atom": 21.58, "density_g_per_cm3": 4.5, "formation_energy_eV_per_atom": -0.925, "cohesive_energy_eV_per_atom": 5.5, "band_gap_eV": 0.0, "magnetic_order": "none"}, "notes_on_the_results": {"notes": ["Relaxed YSi: space group Cmcm, 4 atoms in the primitive cell, 21.58 Å³ per atom, 4.50 g/cm³", "Neighbours: Y has 7 Si (4 at 2.95, 1 at 2.99 and 2 at 3.12 Å) and 6 Y (2 at 3.53 and 4 at 3.68 Å). Si has 2 Si at 2.49 Å (100° apart) and 7 Y (4 at 2.95, 1 at 2.99 and 2 at 3.12 Å).", "Formation energy: −0.925 eV per atom, from hcp Y (space group P6_3/mmc, ferromagnetic in r²SCAN+rVV10, unlike the real metal; the moments lower it by about 40 meV per atom) and Si (space group Fd-3m).", "Cohesive energy: 5.50 eV per atom, from free atoms. The elements' own are Y 4.34, Si 4.82. The calculated values leave out spin–orbit coupling, which lowers the cohesive energy of this crystal by 0.02 eV per atom, to 5.48. That estimate has only the changes in the elements' own cohesive energies.", "Magnetism: no moments. No lower state came from starting with parallel or opposed spins.", "Band gap (r²SCAN+rVV10): none, so it is a metal. The density of states at the Fermi level, averaged over about 0.1 eV, is 0.47 per eV per atom."]}, "run_times": {"this_calculation": ["r²SCAN+rVV10 single point, 10 runs: from 3 s (4 atoms, 420 k-points, light settings) to 6 s (8 atoms, 210 k-points, spin-polarised, light settings) on 4 vCPUs (AMD EPYC), summing to 47 s.", "r²SCAN+rVV10 single point, 2 runs (8 atoms, spin-polarised, light settings): 5 s (256 k-points) and 5 s (192 k-points) on 16 vCPUs (AMD EPYC).", "r²SCAN+rVV10 relaxation (4 atoms, 448 k-points, 6 steps): 7 s on 4 vCPUs (AMD EPYC).", "r²SCAN+rVV10 relaxation (4 atoms, 2,496 k-points, 5 steps): 9 s on 16 vCPUs (AMD EPYC).", "r²SCAN+rVV10 single point with band energies (4 atoms, 480 k-points, bands at 401 k-points): 5 s on 16 vCPUs (AMD EPYC).", "Together these used 10 vCPU-minutes."]}}